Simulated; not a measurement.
{"material": "amorphous In₅₁Ge₂₂Si₁₄Zn₁₃ oxide", "nominal_atomic_percent": {"Ge": 8.41, "In": 19.5, "O": 61.76, "Si": 5.35, "Zn": 4.97}, "how_its_cells_were_made": "The learned potential PET-MAD-S 1.6 cooled 6 melts of about 102 atoms (starting temperature 3100 to 3700 K) at 68 to 82 K/ps, with its pressure corrected to DFT's, to 45% of their starting temperature, and then to 300 K in a few ps. VASP, in r²SCAN+rVV10 without spin, then relaxed each glass's atoms and volume at 0 K. Springs kept the hot anions from pairing. So fast a quench leaves more disorder than a real glass has, and the composition may really crystallise or unmix.", "cells": 6, "density": {"method": "The volume that VASP's r²SCAN+rVV10 gave after the learned potential's quench.", "known_error": "It was 4% from the measured density (root mean square) in 45 oxide glasses and dense films.", "g_per_cm3": 5.52}, "thermal_conductivity": {"method": "Calculated by the harmonic theory of Allen and Feldman, in r²SCAN+rVV10 without spin, by our plane-wave PAW DFT code. That relaxed each cell's atoms again at its volume, to 0.003 eV/Å, and found its force constants by perturbation theory, at 500 eV and Γ. They were interpolated to 4×4×4 wavevectors, with the long-ranged forces of the Born charges. A mode's diffusivity sums its couplings to the others by the heat flux, and we gave that sum's delta function a Gaussian's standard deviation of 1.1 meV, which is four spacings of the lower half of the modes. The modes have Bose–Einstein statistics, and the structure is frozen at every temperature. Anharmonicity, the long free paths of sound waves, any electrons' heat and a film's interfaces are left out.", "known_error": "It usually reads low, and it failed its check on films. For about 55 bulk oxide glasses at room temperature, it gave a median 0.8 of the measured value, and 0.65 to 1.1 for eight in ten. About a quarter of those were measured as diffusivities, which we multiplied by our own heat capacities. For 19 oxide and nitride films the median was 0.8 too, but that range was 0.5 to 1.6, and it predicted the changes between one laboratory's films no better than assuming none. In–Zn and In–Ga–Zn oxides read 0.45 to 0.75, and no oxide of Hf or Zr could be checked. Other temperatures are nearly unchecked, and the cold values can be much lower still, as Si₃N₄'s was at 100 K.", "numerical_tests": "In tests on three to fourteen oxide cells each, other k-points, a higher cutoff or HSE06 moved the value at 300 K by under 2%. Twice the atoms moved Al₂O₃'s by 2%, and SiO₂'s by −1 ± 8%. VASP's force constants, with our own sum, agreed within 3% in two cells.", "at_300_k_w_per_m_k": 0.644, "its_standard_error_over_the_cells": 0.01, "by_cell_at_300_k_w_per_m_k": {"1": 0.68, "2": 0.642, "3": 0.648, "4": 0.657, "5": 0.611, "6": 0.628}, "thermal_diffusivity_at_300_k_mm2_per_s": 0.273, "by_temperature_w_per_m_k": {"100 K": 0.386, "150 K": 0.494, "200 K": 0.564, "250 K": 0.611, "300 K": 0.644, "400 K": 0.685, "500 K": 0.708, "600 K": 0.721}}, "minimum_thermal_conductivity": {"method": "Cahill and Pohl's formula, for comparison, with the speeds of sound from Voigt's averages of VASP's r²SCAN+rVV10 elastic constants. For those a learned potential proposed how the ions follow a strain.", "known_error": "For about 75 oxides and nitrides, the value at 300 K was a median 1.0 times the measured one, and 0.7 to 1.6 for eight in ten. Such cells' Young's moduli average about a fifth under the measured ones, so the speeds are probably a tenth low.", "longitudinal_and_transverse_speeds_km_per_s": [4.8, 2.44], "at_300_k_w_per_m_k": 0.88, "at_high_temperature_w_per_m_k": 0.98}, "thermodynamics": {"method": "Our harmonic sums over the same r²SCAN+rVV10 modes of our DFT code, at constant volume.", "known_error": "They weren't checked against measurements. They leave out anharmonicity, expansion, the glass transition and the configurational entropy.", "heat_capacity_j_per_g_k": {"100 K": 0.189, "150 K": 0.273, "200 K": 0.339, "250 K": 0.389, "300 K": 0.427, "400 K": 0.477, "500 K": 0.507, "600 K": 0.526}, "vibrational_entropy_at_300_k_j_per_k_and_mole_of_atoms": 20.3, "zero_point_energy_mev_per_atom": 71.6}, "vibrations": {"method": "Our sums over the same harmonic r²SCAN+rVV10 modes and Allen–Feldman diffusivities of our DFT code, with the cells pooled. A participation ratio is 1 where all atoms share a mode's energy equally.", "known_error": "They weren't checked against measurements. In four cells of various glasses, VASP's wavenumbers agreed within about 5 cm⁻¹ (root mean square). So small a cell describes the lowest band poorly, and overstates a localised mode's participation ratio.", "columns": ["per cent of the modes", "their mean diffusivity in mm²/s", "per cent of the conductivity at 300 K", "their mean participation ratio at Γ", "per cent of the infrared intensity at Γ, by the Born charges of every cell"], "by_wavenumber_per_cm": {"0 to 100": [10.6, 0.512, 26.6, 0.25, 1.2], "100 to 200": [19.9, 0.366, 34.6, 0.35, 6.1], "200 to 300": [15.5, 0.232, 16.0, 0.37, 9.2], "300 to 400": [11.9, 0.17, 8.0, 0.28, 12.0], "400 to 500": [11.8, 0.182, 7.3, 0.24, 17.7], "500 to 600": [10.0, 0.158, 4.6, 0.19, 13.1], "600 to 700": [5.8, 0.089, 1.2, 0.08, 8.2], "700 to 800": [5.2, 0.082, 0.8, 0.07, 9.8], "800 to 900": [5.0, 0.07, 0.5, 0.07, 9.2], "900 to 1000": [3.1, 0.089, 0.3, 0.06, 9.8], "1000 to 1100": [1.1, 0.055, 0.1, 0.03, 3.6], "1100 to 1200": [0.1, 0.037, 0.0, 0.01, 0.2]}}, "dielectric_response": {"method": "Perturbation theory in r²SCAN+rVV10 by our DFT code, on a shifted 2×2×2 mesh, with the ions' part from the harmonic modes at Γ. One soft mode can dominate that part in a cell, so these are medians over every cell.", "known_error": "These weren't themselves checked against measurements. In 356 oxide cells both constants were a median 2% above those of a method in VASP, whose static constant erred by about 25% against measured oxides. That one was 1.6 to 1.8 times too high for five of nine films with much La or Zr, and only 0.4 to 0.6 of the four highest measured constants, those of Nb₂O₅, SrTa₂O₆, LaLuO₃ and a bismuth borate.", "electronic_dielectric_constant": 3.69, "static_dielectric_constant": 12.0, "mean_born_charges_e": {"Ge": 3.44, "In": 3.26, "O": -1.95, "Si": 3.25, "Zn": 2.16}}, "run_times": ["r²SCAN+rVV10 relaxation, perturbation theory with a field and Allen–Feldman sums in our DFT code, 6 runs (102 atoms): 551 to 1,034 s each on 16 vCPUs (AMD EPYC)."]}